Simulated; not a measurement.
{"formula": "Au2O3", "space_group": "Fdd2", "property": "second-order optical susceptibility", "method": {"name": "r²SCAN perturbation theory to third order, for the electrons at low frequency with the ions held", "program": "The DFT code, with our own scripts for the figures over directions", "known_error": "In our tests on CdTe, ZnGeP₂, GaAs and ZnO, whose gaps in r²SCAN are under 1.5 eV, the largest entries were 1.2, 1.2, 1.35 and 3.2 times those measured with infrared light (ZnO's by Zu et al., arXiv:2304.14532), and a smaller entry was far rougher."}, "notes": ["The response has local fields but no excitons, and keeps r²SCAN's own gap, which is about 1.4 eV on its k-mesh, though a mesh can miss the band edges.", "d is half of χ⁽²⁾, in Voigt's notation with x, y and z along a, b and c. Symmetry, and Kleinman's at low frequency, gives the entries that aren't listed, and all change sign in the inverted crystal.", "A powder's d is Kurtz and Perry's root mean square over orientations, which ignores phase matching. The largest d is a size, without its sign.", "The values leave out spin–orbit coupling.", "The remaining notes are on the crystal's structure and ground state.", "In our tests on compounds of Rh, Ir, Pd, Pt or Au with oxygen or a halogen, the gap in r²SCAN was typically 30 to 50% narrower than HSE06's, which may itself be too wide."], "values": {"powder_d_pm_per_V": 7.07, "largest_d_with_pump_and_harmonic_polarised_alike_pm_per_V": 12.8, "light_polarised_for_that_d": "along c", "d_pm_per_V": {"d33": 12.8, "d32": -9.06, "d31": 0.56}, "refractive_indices_for_light_polarised": {"along a": 3.098, "along b": 2.932, "along c": 2.378}, "miller_ratio_pm_per_V": 0.021}, "structure": {"cell": {"a": 10.539, "b": 12.871, "c": 3.907}, "sites": [["Au", "16b", 0.1168, 0.2045, 0], ["O", "8a", 0, 0, 0.0648], ["O", "16b", 0.0188, 0.3321, 0.1348]], "relaxed_in": "r²SCAN", "starting_structure": "a measured one from the Crystallography Open Database"}, "ground_state": {"method": "r²SCAN", "program": "dft", "energy_above_hull_meV_per_atom": 0, "magnetic_order": "none"}, "notes_on_the_results": {"notes": ["Miller's ratio is the powder's d over the cube of the mean linear susceptibility. The run bounds its own numerical error at 0.19 pm/V in an entry of d."]}, "run_times": {"this_property": ["r²SCAN DFPT Raman tensors and χ⁽²⁾ with their ground state (10 atoms, 81 k-points, further k-points of its own for the field's response): 65 s on 16 vCPUs (AMD EPYC)."]}}